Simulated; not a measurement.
{"formula": "Pd5InP", "space_group": "P4/mmm", "property": "shifts of the vibrations at Γ with pressure", "method": {"name": "harmonic modes at Γ, from force constants by perturbation theory in r²SCAN, in cells with 2% less and more volume, with the shape and atoms relaxed", "program": "The DFT code, with our own scripts for the modes and their slopes", "known_error": "In our only test on a metal, Sb, the slope was nearly twice the measured one, while in 14 insulators without moments, half of 62 measured slopes, all under 10 cm⁻¹ per GPa, were met within 0.4."}, "notes": ["A Grüneisen parameter is −d ln ν/d ln V, and a slope is that times the frequency over the bulk modulus, both at zero pressure and 0 K.", "In our tests, two codes' Grüneisen parameters differed by up to 0.15 for lines above 170 cm⁻¹, and mostly by up to 0.4 for those from 90 to 150, and none under 90 was compared. For a line near 90 cm⁻¹ that pressure softens fast, they were −5.9 and −4.4.", "In our tests on 20 non-magnetic metals in r²SCAN, 1.5 times the k-points along each axis changed the highest line's Grüneisen parameter by 3% or less in 18, and by 10 and 14% in the other two.", "The k-points can move a metal's low modes far: in our tests a denser mesh raised one by half in one metal, and made a large imaginary one real in another."], "caution": "Some of these results are doubtful; see the notes after them.", "values": {"highest_mode_slope_cm-1_per_GPa": 4.0, "highest_mode_gruneisen_parameter": 2.1, "least_gruneisen_parameter_of_modes_from_50_cm-1": 2.1, "modes": [{"frequency_cm-1": 77, "symmetry": "Eg", "allowed_in": "Raman", "gruneisen_parameter": 2.9, "slope_cm-1_per_GPa": 1.3, "kinetic_energy_and_motion": "Pd 100%"}, {"frequency_cm-1": 102, "symmetry": "Eu", "allowed_in": "infrared", "gruneisen_parameter": 2.8, "slope_cm-1_per_GPa": 1.7, "kinetic_energy_and_motion": "Pd 56%, In 41%"}, {"frequency_cm-1": 112, "symmetry": "B2u", "allowed_in": "neither Raman nor infrared", "gruneisen_parameter": 2.6, "slope_cm-1_per_GPa": 1.7, "kinetic_energy_and_motion": "Pd 100%"}, {"frequency_cm-1": 124, "symmetry": "A2u", "allowed_in": "infrared", "gruneisen_parameter": 2.8, "slope_cm-1_per_GPa": 2.0, "kinetic_energy_and_motion": "In 61%, Pd 39%"}, {"frequency_cm-1": 152, "symmetry": "Eu", "allowed_in": "infrared", "gruneisen_parameter": 2.2, "slope_cm-1_per_GPa": 2.0, "kinetic_energy_and_motion": "Pd 69%, In 27%"}, {"frequency_cm-1": 165, "symmetry": "B1g", "allowed_in": "Raman", "gruneisen_parameter": 2.2, "slope_cm-1_per_GPa": 2.1, "kinetic_energy_and_motion": "Pd 100%"}, {"frequency_cm-1": 174, "symmetry": "A2u", "allowed_in": "infrared", "gruneisen_parameter": 2.86, "slope_cm-1_per_GPa": 2.9, "kinetic_energy_and_motion": "Pd 78%, In 22%"}, {"frequency_cm-1": 178, "symmetry": "A1g", "allowed_in": "Raman", "gruneisen_parameter": 2.21, "slope_cm-1_per_GPa": 2.3, "kinetic_energy_and_motion": "Pd 100%"}, {"frequency_cm-1": 187, "symmetry": "Eu", "allowed_in": "infrared", "gruneisen_parameter": 2.25, "slope_cm-1_per_GPa": 2.5, "kinetic_energy_and_motion": "Pd 72%, In 15%"}, {"frequency_cm-1": 193, "symmetry": "Eg", "allowed_in": "Raman", "gruneisen_parameter": 2.37, "slope_cm-1_per_GPa": 2.7, "kinetic_energy_and_motion": "Pd 100%"}, {"frequency_cm-1": 285, "symmetry": "Eu", "allowed_in": "infrared", "gruneisen_parameter": 2.6, "slope_cm-1_per_GPa": 4.4, "kinetic_energy_and_motion": "P 75%, Pd 25%; stretches Pd–P"}, {"frequency_cm-1": 320, "symmetry": "A2u", "allowed_in": "infrared", "gruneisen_parameter": 2.1, "slope_cm-1_per_GPa": 4.0, "kinetic_energy_and_motion": "P 95%; stretches Pd–P"}], "bulk_modulus_GPa": 171, "percent_change_of_axes_for_1_percent_of_volume": {"a": 0.32, "c": 0.37}}, "structure": {"cell": {"a": 3.948, "c": 6.962}, "sites": [["Pd", "1a", 0, 0, 0], ["Pd", "4i", 0, 0.5, 0.2988], ["In", "1c", 0.5, 0.5, 0], ["P", "1b", 0, 0, 0.5]], "relaxed_in": "r²SCAN", "starting_structure": "a calculated one from the Materials Project"}, "ground_state": {"method": "r²SCAN", "program": "dft", "energy_above_hull_meV_per_atom": 0, "magnetic_order": "none"}, "notes_on_the_results": {"notes": ["If it's really a metal, free electrons largely hide the infrared lines.", "A separate calculation of its harmonic spectrum, by frozen waves, found no imaginary mode at its own wavevectors."]}, "run_times": {"this_property": ["r²SCAN relaxation in a fixed cell, 5 runs (7 atoms, 810 k-points): from 3 s (1 step) to 22 s (3 steps) on 16 vCPUs, summing to 55 s.", "r²SCAN DFPT Γ-point phonons with their ground state, 3 runs (7 atoms, 810 k-points): 4.5 to 11 min each on 16 vCPUs, summing to 20 min.", "Together these used 5.6 vCPU-hours."]}}